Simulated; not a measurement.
{"formula": "FrMnSe2", "space_group": "C2/c", "property": "refractive index and optical absorption", "method": {"name": "r²SCAN+rVV10 by independent particles, moved to HSE06's gap, without excitons, local fields, phonons or spin–orbit coupling", "program": "dft", "known_error": "We have no test on magnets, and in our tests on 54 other crystals with direct gaps over 1.2 eV, it missed the refractive index measured below the gap by 3% on average."}, "notes": ["HSE06 can hold up moments and open a false gap in a compound that is really a metal, as many with one d electron or a mixed valence are.", "The onsets share the error of HSE06's gap. In our tests on 44 magnetic insulators of 3d metals, HSE06 missed the measured gap, mostly an edge of absorption, by 0.7 eV on average, and was usually too wide.", "The remaining notes are on the crystal's structure and ground state.", "Nearly all the compounds of Fr from which the hull is built are copies of like elements' compounds, so a missing competing phase is likelier than usual.", "Without a U, the gap in r²SCAN+rVV10 of a compound with moments on an open d shell can be several times too narrow.", "r²SCAN+rVV10 can choose the wrong magnetic order, or give one to a crystal that really has none."], "caution": "Some of these results are doubtful; see the notes after them.", "structure": {"cell": {"a": 6.992, "b": 13.572, "c": 6.278, "beta": 116.19}, "sites": [["Fr", "4e", 0, 0.1429, 0.25], ["Mn", "4e", 0, 0.5004, 0.25], ["Se", "8f", 0.1446, 0.3846, 0.0723]], "relaxed_in": "r²SCAN+rVV10", "starting_structure": "a guess, made by putting other elements into a known structure and scaling its cell"}, "values": {"refractive_index_at_long_wavelengths": 2.44, "electronic_permittivity": 5.95, "refractive_index_at_589_nm": 2.56, "refractive_index_at_589_nm_by_polarisation": {"nearly perpendicular to the bc plane": 2.07, "at 12° from b": 2.7, "at 11° from c": 2.82}, "birefringence_at_long_wavelengths": 0.539, "birefringence_at_589_nm": 0.75, "abbe_number": null, "onset_of_direct_absorption_at_1_per_μm_eV": 1.21, "onset_above_band_gap_eV": 0.08, "onset_of_direct_absorption_at_10_per_μm_eV": 1.64, "direct_absorption_at_589_nm_per_μm": 2.0, "efficiency_of_an_ideal_solar_cell_0.5_μm_thick_by_direct_absorption_percent": 30.3}, "ground_state": {"method": "r²SCAN+rVV10", "program": "dft", "energy_above_hull_meV_per_atom": 55, "magnetic_order": "antiferromagnetic"}, "notes_on_the_results": {"notes": ["Every transition is moved up by 0.58 eV, which makes the least direct gap 1.15 eV, as in HSE06. That is also its band gap, to within 0.02 eV.", "The transition across r²SCAN+rVV10's least direct gap is forbidden or nearly so: its Kane energy 2|p|²/m is under 0.01 eV. The first transition at that point whose mean Kane energy is 1 eV or more lies 1.24 eV higher.", "The polarisations' onsets lie close together: their spread, from where one reaches 1 per μm to where all do, is 0.04 eV.", "Up to 8 eV, the mean ε₂, smoothed by 0.1 eV, has 5 peaks, of which the lowest in energy and the most prominent are 2.7 at 1.7 eV, 4.2 at 3.3 eV, 5.3 at 4.1 eV and 3.9 at 5.2 eV.", "Light of 589 nm lies above the direct gap, so the index there is the real part of a complex one, which we haven't tested and which can change fast with the wavelength. The mean index rises by 0.5288 from 656 to 486 nm, for an Abbe number of 3.0, which doesn't count, since the crystal absorbs at or near those wavelengths.", "Sunlight (AM1.5G) offers 43.3 mA/cm² above the band gap of 1.13 eV, of which a film 500 nm thick on a mirror, with no reflection at its front, absorbs 39.3. With only the radiative loss of a perfect absorber with that gap, a film's efficiency would be 30.3%. That is as uncertain as the absorption near the edge.", "The shift exceeds the gap that it corrects, so the strength of the absorption near the edge is uncertain. Where that absorption is strong, the index is uncertain too, even at long wavelengths. In a magnet one shift for all transitions is crude, and those within an ion's own shell, which colour many such crystals, are missing.", "The remaining notes are on the crystal's structure and ground state.", "The crystal's relaxation moved far from the starting structure."]}, "run_times": {"this_property": ["HSE06 single point with band energies (16 atoms, 12 k-points, bands at 3 k-points, spin-polarised): 36 s on 32 vCPUs (Intel Xeon).", "r²SCAN+rVV10 single point with independent-particle optics, 2 runs (16 atoms, 90 k-points, spin-polarised): 2.2 min (1 k-point for the optics, 47 empty bands) and 71 min (112 empty bands, k·p interpolation between the k-points) on 16 vCPUs (Intel Xeon).", "Together these used 20 vCPU-hours."]}}